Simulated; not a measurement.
{"formula": "PbNb2O6", "space_group": "R3m", "property": "electric field gradients and quadrupole couplings", "method": {"name": "r²SCAN", "program": "dft", "known_error": "In our tests on 74 crystals, 83 quadrupole couplings of various elements lay typically 10% from the measured ones, and within 25% four times in five, though small ones can be far off."}, "notes": ["The gradients are for atoms at rest. Vzz is the tensor's principal value of largest size. A coupling is the size of eQVzz/h, for the isotope's tabulated quadrupole moment Q (Stone, IAEA, INDC(NDS)-0833, 2021). A site's number counts its element's sites in the structure's order.", "Spin–orbit coupling is left out, which can move the gradients at and beside Pb. In our tests it moved some heavy elements' by next to nothing, and Bi's in Bi₂Se₃ by over half.", "We haven't compared a gradient at Pb1, Pb2 and Pb3 with measurement, so the known error doesn't cover it.", "The remaining notes are on the crystal's structure and ground state.", "A real form can lie above another if it is made at high pressure or temperature. DFT can also misrank two forms, as r²SCAN puts rutile above anatase, and hcp Co above bcc.", "In a wide-gap oxide of Ti, V, Nb, Ta, Mo or W, the gap in r²SCAN is typically 0 to 15% below the measured edge of absorption, by our tests."], "caution": "The crystal's structure or ground state is in some doubt; see the notes after the results.", "structure": {"cell": {"a": 10.557, "c": 11.554}, "sites": [["Pb", "3a", 0, 0, 0], ["Pb", "3a", 0, 0, 0.3016], ["Pb", "3a", 0, 0, 0.6436], ["Nb", "18c", 0.0184, 0.3382, 0.1486], ["O", "9b", 0.0938, 0.9062, 0.1373], ["O", "9b", 0.1528, 0.8472, 0.8], ["O", "9b", 0.1814, 0.8186, 0.528], ["O", "9b", 0.2354, 0.7646, 0.187], ["O", "18c", 0.001, 0.2816, 0.3286]], "relaxed_in": "r²SCAN", "starting_structure": "a calculated one from the Materials Project"}, "values": {"sites": {"Pb1": {"Vzz_1e21_V_per_m2": -34.2, "asymmetry": 0.0}, "Pb2": {"Vzz_1e21_V_per_m2": -17.8, "asymmetry": 0.0}, "Pb3": {"Vzz_1e21_V_per_m2": -30.8, "asymmetry": 0.0}, "Nb": {"Vzz_1e21_V_per_m2": 4.0, "asymmetry": 0.74, "Vzz_axis": "at right angles to c", "isotope": "93Nb", "quadrupole_coupling_size_MHz": 31.0, "highest_NQR_line_MHz": 4.93}, "O1": {"Vzz_1e21_V_per_m2": 3.15, "asymmetry": 0.19, "isotope": "17O", "quadrupole_coupling_size_MHz": 1.95, "highest_NQR_line_MHz": 0.581}, "O2": {"Vzz_1e21_V_per_m2": -1.75, "asymmetry": 0.68, "isotope": "17O", "quadrupole_coupling_size_MHz": 1.09, "highest_NQR_line_MHz": 0.302}, "O3": {"Vzz_1e21_V_per_m2": -2.45, "asymmetry": 0.31, "isotope": "17O", "quadrupole_coupling_size_MHz": 1.51, "highest_NQR_line_MHz": 0.446}, "O4": {"Vzz_1e21_V_per_m2": 4.53, "asymmetry": 0.63, "isotope": "17O", "quadrupole_coupling_size_MHz": 2.8, "highest_NQR_line_MHz": 0.789}, "O5": {"Vzz_1e21_V_per_m2": -0.95, "asymmetry": 0.66, "isotope": "17O", "quadrupole_coupling_size_MHz": 0.588, "highest_NQR_line_MHz": 0.165}}}, "ground_state": {"method": "r²SCAN", "program": "dft", "energy_above_hull_meV_per_atom": 7, "magnetic_order": "none"}, "notes_on_the_results": {"notes": ["By Löwdin's projections, Nb's d orbitals hold 3.02 electrons, and dxy + dx²−y² − (dxz + dyz)/2 − dz² is +0.05, with z along the axis of Vzz. These counts move charge from anions to cations, so they compare only between sites with like neighbours, and to about 0.03 electron. A positive imbalance makes Vzz more positive, but uneven p orbitals, which aren't counted, often outweigh it.", "The remaining notes are on the crystal's structure and ground state.", "The crystal lies 7 meV per atom above another structure of this formula, one built by analogy with a form of SnNb₂O₆, in space group C2/c."]}, "run_times": {"this_property": ["r²SCAN single point with electric field gradients (27 atoms, 5×5×5 k-mesh): 11 s on 16 vCPUs (AMD EPYC).", "r²SCAN single point (27 atoms, 5×5×5 k-mesh): 19 s on 16 vCPUs (AMD EPYC).", "Together these used 8.0 vCPU-minutes."]}}